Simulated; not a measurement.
{"formula": "Y5PdSb2", "space_group": "Pnma", "property": "relaxed structure and formation energy", "method": {"name": "r²SCAN+rVV10", "program": "dft"}, "notes": ["A learned potential took the relaxation's first steps, and DFT finished it. No distortion of lower symmetry was looked for, except any that an order of spins or orbitals brings, so the crystal may be unstable against one.", "The values with spin–orbit coupling rest on a further run, with no atom moved and the spins started along c. All the others leave it out.", "The hull is built from a list of measured and predicted phases of these elements, in the same method. Most of those were relaxed by a learned potential and then loosely by DFT, which in a few left the potential's cell as it was.", "In our tests the cohesive energies of 22 transition metals missed by 0.4 eV per atom on average, and a compound carries its elements' errors in proportion.", "The states at the Fermi level are averaged over about 0.1 eV.", "A label such as Y1 counts that element's sites, in the structure's order.", "Our list of phases has no other structure of this formula, so none was compared."], "caution": "Some of these results are doubtful; see the notes after them.", "values": {"formation_energy_eV_per_atom": -0.974, "energy_above_hull_meV_per_atom": 0, "cohesive_energy_eV_per_atom": 4.94, "band_gap_eV": 0.0, "states_at_fermi_level_per_eV_per_atom": 0.55, "unenhanced_sommerfeld_coefficient_mJ_per_K2_per_mol_of_atoms": 1.29, "density_g_per_cm3": 6.09, "volume_Å3_per_atom": 27.07, "magnetic_order": "ferromagnetic", "kind_of_order_is_decided_in_this_method": false, "net_moment_μB_per_formula_unit": 1.21, "formation_energy_with_spin_orbit_eV_per_atom": -0.974, "band_gap_with_spin_orbit_eV": 0.0, "states_at_fermi_level_with_spin_orbit_per_eV_per_atom": 0.55, "dimensions_of_bonding": 3, "is_polar": false, "nearest_neighbours_Å": {"Y–Pd": 2.8, "Y–Sb": 3.11}, "neighbours": {"Y1": "1 Pd at 3.04 Å, 4 Sb (2 at 3.11 and 2 at 3.14 Å) and 6 Y at 3.50 to 3.66 Å", "Y2": "1 Pd at 2.86 Å, 4 Sb (2 at 3.15 and 2 at 3.17 Å) and 4 Y (1 at 3.50, 1 at 3.66 and 2 at 3.77 Å)", "Y3": "1 Pd at 2.85 Å, 4 Sb (2 at 3.21 and 2 at 3.23 Å) and 4 Y (2 at 3.67 and 2 at 3.76 Å)", "Y4": "2 Pd at 2.80 and 2.97 Å (106° apart), 3 Sb (1 at 3.29, 1 at 3.31 and 1 at 3.64 Å) and 7 Y at 3.48 to 3.77 Å", "Pd": "7 Y at 2.80 to 3.04 Å", "Sb": "9 Y at 3.11 to 3.64 Å"}, "lowest_mixture_of_other_formulas": [{"formula": "Y5Sb3", "space_group": "P6_3/mcm", "share_of_atoms": 0.667, "formation_energy_eV_per_atom": -1.117, "structure_is_from": "the Materials Project"}, {"formula": "YPd", "space_group": "Cmcm", "share_of_atoms": 0.167, "formation_energy_eV_per_atom": -0.905, "structure_is_from": "the Materials Project"}, {"formula": "Y3Pd", "space_group": "Pnma", "share_of_atoms": 0.167, "formation_energy_eV_per_atom": -0.468, "structure_is_from": "the Materials Project"}], "energy_above_that_mixture_meV_per_atom": -1}, "structure": {"cell": {"a": 12.232, "b": 8.841, "c": 8.01}, "sites": [["Y", "4c", 0.0002, 0.25, 0.0402], ["Y", "4c", 0.2128, 0.25, 0.3322], ["Y", "4c", 0.3039, 0.25, 0.8589], ["Y", "8d", 0.0707, 0.0432, 0.6822], ["Pd", "4c", 0.486, 0.25, 0.0804], ["Sb", "8d", 0.1738, 0.5062, 0.061]], "relaxed_in": "r²SCAN+rVV10", "before_relaxation": {"source": "a guess, made by putting other elements into another crystal's structure, and relaxing or resizing it with learned potentials", "space_group": "Pnma", "cell": {"a": 12.179, "b": 8.996, "c": 8.027}, "sites": [["Y", "4c", 0.0008, 0.25, 0.0371], ["Y", "4c", 0.216, 0.25, 0.3382], ["Y", "4c", 0.3007, 0.25, 0.8656], ["Y", "8d", 0.0701, 0.0446, 0.6811], ["Pd", "4c", 0.4845, 0.25, 0.0838], ["Sb", "8d", 0.1718, 0.5074, 0.0682]]}}, "notes_on_the_results": {"notes": ["The formation energy is relative to hcp Y (ferromagnetic in r²SCAN+rVV10, unlike the real metal; the moments lower that metal by about 40 meV per Y atom), fcc Pd (ferromagnetic in r²SCAN+rVV10, unlike the real metal; the moments lower that metal by about 10 meV per Pd atom) and rhombohedral Sb.", "The relaxed crystal is itself among the listed phases, one built by analogy with a form of Ho₅PdSb₂.", "The magnetic order is undecided, since a rougher run with opposed spins, which are slight within the atomic spheres, ended near or below parallel spins and wasn't followed up. DFT often gives a metal weak moments that the real one lacks, so this one's may not be real."], "on_the_method": {"known_error": "On compounds with a large volume per atom in our tests, it missed measured formation enthalpies by 0.06 eV per atom and volumes by 1.7% on average. Its competing phases and elements may have used any of our builds. Put on one zero, their energies agreed within 0.13 meV per atom in nine of ten, but about one magnetic run in fifty ended in another state."}}, "run_times": {"relaxation_and_ground_state": ["The learned potential PET-MAD, first guess at the structure, which DFT may not use (32 atoms): 15 s on 4 vCPUs (AMD EPYC).", "r²SCAN+rVV10 single point, 11 runs: from 12 s (32 atoms, 36 k-points, light settings) to 2.4 min (32 atoms, 36 k-points, spin-polarised, light settings) on 16 vCPUs (Intel Xeon), summing to 15 min.", "r²SCAN+rVV10 relaxation, 2 runs (32 atoms): 47 s (48 k-points, 6 steps) and 3.5 min (54 k-points, spin-polarised, 5 steps) on 16 vCPUs (Intel Xeon).", "r²SCAN+rVV10 single point with band energies (32 atoms, 96 k-points, bands at 72 k-points, spin-polarised): 4.2 min on 16 vCPUs (Intel Xeon).", "r²SCAN+rVV10 single point with density of states (32 atoms, 24 k-points, 192-point k-mesh for the density of states, spin-polarised): 88 s on 16 vCPUs (Intel Xeon).", "r²SCAN+rVV10+SOC single point with density of states (32 atoms, 24 k-points, 192-point k-mesh for the density of states): 11 min on 16 vCPUs (Intel Xeon).", "Together these used 9.5 vCPU-hours."]}}